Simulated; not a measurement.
{"formula": "C7H5CuN6S", "space_group": "P2_1/c", "property": "orbital make-up of the electronic states", "method": {"name": "r²SCAN+rVV10, with Löwdin's projections of the states", "program": "our DFT code", "known_error": "In our tests on 61 crystals, our DFT code and VASP agreed within 0.05 eV on a centre and 1 point on a share nine times in ten, but another choice of orbitals often changes a share by 10 to 60% of itself, and typically moves a centre by 0.1 eV, or by 0.3 for an early metal's d and 0.7 for a metal's p."}, "notes": ["Our DFT code projects the states on free atoms' orbitals, made orthogonal by Löwdin's method, and our own script averages over energy, so counts and shares are approximate.", "A shell's centre is the mean energy of the middle 80% of its filled states, over all its element's atoms, and its marks are the means around their 10% and 90% points. Its count includes its share of the bonds, so a formally empty shell has one too.", "Energies are from the valence-band top, and states are counted down to −12 eV. A shell may have gaps between its marks, so its centre is a mean and needn't be a level. Weight in a distant band can pull a mark far out, and the centre too.", "The shares of the highest filled and the lowest empty state are means over any states that are degenerate with them. Those within 0.3 eV can differ, since a flatter band nearby can outweigh that state.", "The rest of the states lies in shells that aren't named, such as most elements' outer s, or in no orbital, as between the atoms. Most metals' empty p shells aren't projected on, so their neighbours' counts and shares take in part of that weight.", "The remaining notes are on the crystal's structure and ground state.", "r²SCAN+rVV10 puts Cu's and Ag's filled d levels too high, so such a compound's gap is typically 0.6 to 1.1 eV too narrow, and can close."], "caution": "Some of these results are doubtful; see the notes after them.", "values": {"filled_shells": {"Cu 3d": {"electrons_per_atom": 9.7, "centre_eV": -1.1, "lower_mark_eV": -3.7, "upper_mark_eV": -0.3}, "C 2p": {"electrons_per_atom": 2.3, "centre_eV": -6.49, "lower_mark_eV": -9.7, "upper_mark_eV": -3.3}, "N 2p": {"electrons_per_atom": 3.1, "centre_eV": -5.68, "lower_mark_eV": -9.6, "upper_mark_eV": -2.7}, "H 1s": {"electrons_per_atom": 0.6, "centre_eV": -8.02, "lower_mark_eV": -11.2, "upper_mark_eV": -5.8}, "S 3p": {"electrons_per_atom": 4.3, "centre_eV": -3.53, "lower_mark_eV": -7.2, "upper_mark_eV": -0.6}}, "shares_within_0.3_eV_of_the_valence_band_top_percent": {"Cu 3d": 65, "S 3p": 16, "N 2p": 12, "C 2p": 2, "the rest": 5}, "shares_within_0.3_eV_of_the_conduction_band_bottom_percent": {"C 2p": 59, "N 2p": 35, "Cu 3d": 2, "S 3p": 1, "the rest": 3}, "shares_of_the_highest_filled_state_percent": {"Cu 3d": 57, "S 3p": 27, "N 2p": 12, "C 2p": 1, "the rest": 3}, "shares_of_the_lowest_empty_state_percent": {"C 2p": 61, "N 2p": 35, "Cu 3d": 1, "the rest": 3}}, "structure": {"cell": {"a": 5.622, "b": 17.792, "c": 8.945, "beta": 102.05}, "sites": [["Cu", "4e", 0.159, 0.028, 0.3503], ["C", "4e", 0.084, 0.1752, 0.521], ["C", "4e", 0.2078, 0.1951, 0.9776], ["C", "4e", 0.2317, 0.2274, 0.4561], ["C", "4e", 0.3483, 0.1456, 0.9157], ["C", "4e", 0.384, 0.5381, 0.283], ["C", "4e", 0.4027, 0.2024, 0.3739], ["C", "4e", 0.4613, 0.7458, 0.6855], ["N", "4e", 0.0641, 0.6972, 0.8877], ["N", "4e", 0.0783, 0.5763, 0.9121], ["N", "4e", 0.0777, 0.0997, 0.5039], ["N", "4e", 0.1615, 0.6348, 0.8478], ["N", "4e", 0.4488, 0.0265, 0.2737], ["N", "4e", 0.4923, 0.6719, 0.6648], ["H", "4e", 0.0783, 0.1738, 0.0413], ["H", "4e", 0.3858, 0.6366, 0.7158], ["H", "4e", 0.326, 0.7396, 0.2509], ["H", "4e", 0.3354, 0.0852, 0.9262], ["H", "4e", 0.4295, 0.1431, 0.3568], ["S", "4e", 0.1526, 0.5527, 0.3638]], "relaxed_in": "r²SCAN+rVV10", "starting_structure": "a measured one from the Crystallography Open Database"}, "ground_state": {"method": "r²SCAN+rVV10", "program": "our DFT code", "energy_above_hull_meV_per_atom": 270, "magnetic_order": "none"}, "notes_on_the_results": {"notes": ["What a shell has below the lowest energy that is counted, as in the 2s bands of N, O and F, is left out, so its count can be short. That limit may run through a band here, so the marks and centres of H 1s may depend on it.", "The remaining notes are on the crystal's structure and ground state.", "Its volume ends 5% smaller than in the measured structure from which it began. The calculation leaves out thermal and zero-point expansion."]}, "run_times": {"this_property": ["Our DFT code, r²SCAN+rVV10 single point with density of states (80 atoms, 72 k-points, 280-point k-mesh for the density of states): 7.0 min on 16 vCPUs (AMD EPYC)."]}}